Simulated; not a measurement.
{"formula": "MgPd2Si", "space_group": "Pnma", "property": "plasma frequency and Fermi velocity", "method": {"name": "r²SCAN", "program": "The DFT code and BoltzTraP2 26.3.1", "known_error": "In our tests on 28 metals, its plasma frequencies missed the measured ones by 13% in the median and were mostly too high, most of all in the magnets Fe and FeSn, at 1.7 and 2.6 times the measured."}, "notes": ["BoltzTraP2 interpolated the bands from 945 irreducible k-points. The sums over the Fermi surface are at 300 K, without spin–orbit coupling. The plasma frequency is Drude's, unscreened. All electrons are taken to have one mean free path λ, which isn't calculated. Correlations that make electrons heavier are left out."], "caution": "The crystal's structure or ground state is in some doubt; see the notes after the results.", "values": {"plasma_frequency_eV": 4.18, "rms_fermi_velocity_1e5_m_per_s": 5.38, "resistivity_times_mean_free_path_1e-16_ohm_m2": 16.0, "lowest_plasma_frequency_eV": 4.06, "highest_plasma_frequency_eV": 4.29, "resistivity_times_mean_free_path_along_best_axis_1e-16_ohm_m2": 15.0, "resistivity_times_mean_free_path_along_worst_axis_1e-16_ohm_m2": 17.0}, "structure": {"cell": {"a": 6.696, "b": 6.992, "c": 5.34}, "sites": [["Mg", "4c", -0.0003, 0.25, 0.093], ["Pd", "8d", 0.1726, 0.5488, 0.3562], ["Si", "4c", 0.1193, 0.25, 0.5857]], "relaxed_in": "r²SCAN", "starting_structure": "a calculated one from the Alexandria database"}, "ground_state": {"method": "r²SCAN", "program": "dft", "energy_above_hull_meV_per_atom": 15, "magnetic_order": "none"}, "notes_on_the_results": {"notes": ["The plasma frequency is 4.29 eV along c, 4.17 along b and 4.06 along a, with a root mean square of 4.18. On their own k-mesh, these sums have 0.36 states per eV and atom at the Fermi level.", "The resistivity times λ is 15.0 × 10⁻¹⁶ Ω m² along c, 16.1 along b and 17.0 along a, with a harmonic mean of 16.0.", "The remaining notes are on the crystal's structure and ground state.", "The crystal lies 15 meV per atom above another structure of this formula, one from OQMD in space group Cmcm."]}, "run_times": {"this_property": ["r²SCAN single point with band energies, 8 runs (16 atoms, 180 k-points): from 7 s (bands at 63 k-points) to 65 s (bands at 320 k-points) on 16 vCPUs, summing to 3.0 min.", "BoltzTraP2, band interpolation and Boltzmann transport, 4 runs (16 atoms, 6 bands): from 4 s (63 irreducible k-points) to 7 s (945 irreducible k-points) on 4 vCPUs (AMD EPYC), summing to 19 s.", "Together these used 49 vCPU-minutes."]}}